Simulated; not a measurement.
{"formula": "Sr3Pd8Au", "space_group": "R-3m", "property": "Mössbauer parameters", "of": {"nucleus": "197Au"}, "method": {"name": "r²SCAN", "program": "dft", "known_error": "Those of linear gold(I) were 11 to 38% too small, and those of square-planar gold(III) up to 1.9 mm/s off, most of all where the measured one is near zero."}, "notes": ["Spin–orbit coupling is left out, which can move the gradients at and beside Au. In our tests it moved some heavy elements' by next to nothing, and Bi's in Bi₂Se₃ by over half.", "The line was fitted to shifts from −1.47 to +2.45 mm/s, so one outside that range may be further off."], "values": {"sites": {"Au": {"isomer_shift_mm_per_s": null, "quadrupole_splitting_mm_per_s": -3.6, "Vzz_1e21_V_per_m2": -33.9, "asymmetry": 0, "Vzz_axis": "along c"}}}, "structure": {"cell": {"a": 5.491, "c": 27.054}, "sites": [["Sr", "3a", 0, 0, 0], ["Sr", "6c", 0, 0, 0.1384], ["Pd", "6c", 0, 0, 0.3326], ["Pd", "18h", 0.1658, 0.8342, 0.2506], ["Au", "3b", 0, 0, 0.5]], "relaxed_in": "r²SCAN", "starting_structure": "a guess, made by putting other elements into another crystal's structure, and relaxing or resizing it with learned potentials"}, "ground_state": {"method": "r²SCAN", "program": "dft", "energy_above_hull_meV_per_atom": 0, "magnetic_order": "none"}, "notes_on_the_results": {"notes": ["The parameters are for atoms at rest. Velocities are for the γ ray of 77.3 keV. The splitting has the sign of eQVzz, for the ground level's tabulated quadrupole moment Q of +547 mb (Stone, IAEA, INDC(NDS)-0833, 2021).", "At Au the isomer shift comes out as +4.33 mm/s.", "By Löwdin's projections in the DFT code, Au's d orbitals hold 9.65 electrons, and dxy + dx²−y² − (dxz + dyz)/2 − dz² is +0.03, with z along the axis of Vzz. These counts move charge from anions to cations, so they compare only between sites with like neighbours, and to about 0.03 electron. A positive imbalance makes Vzz more positive, but uneven p orbitals, which aren't counted, often outweigh it.", "The isomer shift is against a source in Pt, from the density at the nucleus by a straight line that is fitted to the measured shifts of 12 sites. It misses those by nearly a fifth of their range, so the shift isn't given as a value."]}, "run_times": {"this_property": ["r²SCAN single point with electric field gradients (12 atoms, 864 k-points): 59 s on 4 vCPUs (Intel Xeon).", "r²SCAN single point with electric field gradients on a coarser k-mesh as a check (12 atoms, 400 k-points): 15 s on 4 vCPUs (Intel Xeon).", "r²SCAN single point (12 atoms, 400 k-points): 39 s on 4 vCPUs (AMD EPYC).", "Together these used 7.5 vCPU-minutes."]}}